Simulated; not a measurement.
{"formula": "Cr5Te2Se6", "space_group": "C2/m", "property": "magnetic ground state among collinear orders", "method": {"name": "r²SCAN", "program": "dft", "known_error": "On metals of V to Ni other than oxides and halides in our tests, it told rightly whether a magnet has a net moment or is an antiferromagnet in 82 of 96, made strong magnets' net moments 14% too large on average, and gave moments to 13 of 22 that have no magnetic order. Its competing phases and elements may have used any of our builds. Put on one zero, their energies agreed within 0.13 meV per atom in nine of ten, but about one magnetic run in fifty ended in another state."}, "notes": ["The moments are spins alone, and a site's is that within a sphere whose radius is about 0.4 of its atom's shortest bond.", "A label such as Cr1 counts that element's sites, in the structure's order.", "The values with spin–orbit coupling rest on a further run, with no atom moved and the spins started along c. All the others leave it out.", "The polarisation is averaged over about 0.1 eV.", "Moments that are too large can reverse the polarisation's sign, as they do in iron.", "In our tests r²SCAN made most magnetic metals' net moments too large, a few by over half. A weak moment can be several times too large, and even a large one may not be real.", "Without a U, r²SCAN can turn an insulating sulfide or selenide with moments into a metal, as r²SCAN did GaV₄S₈ in our tests, though most such metals had no gap in HSE06 either.", "r²SCAN's large moments on Cr made several metals' volumes over 5% too large in our tests."], "caution": "Some of these results are doubtful; see the notes after them.", "structure": {"cell": {"a": 11.835, "b": 7.356, "c": 8.718, "beta": 132.57}, "sites": [["Cr", "2a", 0, 0, 0], ["Cr", "4h", 0, 0.2576, 0.5], ["Cr", "4i", 0.2643, 0, 0.0014], ["Te", "4i", 0.4388, 0, 0.6637], ["Se", "4i", 0.0243, 0, 0.3219], ["Se", "8j", 0.2154, 0.2377, 0.1654]], "relaxed_in": "r²SCAN", "starting_structure": "a calculated one from the Open Quantum Materials Database"}, "values": {"magnetic_order": "ferromagnetic", "kind_of_order_is_decided_in_this_method": true, "net_moment_μB_per_formula_unit": 14.16, "magnetisation_T": 0.59, "site_moments_μB": {"Cr1": 3.12, "Cr2": 2.97, "Cr3": 2.92, "Te": -0.24, "Se1": -0.18, "Se2": -0.17}, "spin_polarisation_at_fermi_level_percent": 73, "with_spin_orbit": {"sizes_of_spin_moments_μB": {"Cr": {"from": 2.92, "to": 3.12}, "Te": 0.22, "Se": 0.17}, "net_spin_moment_μB_per_formula_unit": 14.32}, "without_it_on_the_same_k_points": {"sizes_of_spin_moments_μB": {"Cr": {"from": 2.92, "to": 3.11}, "Te": 0.24, "Se": 0.17}, "net_spin_moment_μB_per_formula_unit": 14.17}, "list_of_orders": [{"order": "parallel spins", "energy_meV_per_magnetic_atom": 0}, {"order": "spins opposed in half of the Cr1–Cr3 pairs at 3.12 Å, none of the Cr2–Cr2 pairs at 3.57 Å, none of the Cr3–Cr3 pairs at 3.69 Å, half of the Cr1–Cr2 pairs at 4.72 Å and half at 4.75 Å", "energy_meV_per_magnetic_atom": 15.6}, {"order": "spins opposed in all of the Cr1–Cr3 pairs at 3.12 Å, none of the Cr2–Cr2 pairs at 3.57 Å, none of the Cr3–Cr3 pairs at 3.69 Å, all of the Cr1–Cr2 pairs at 4.72 Å and all at 4.75 Å", "energy_meV_per_magnetic_atom": 25}]}, "ground_state": {"method": "r²SCAN", "program": "dft", "energy_above_hull_meV_per_atom": 40}, "notes_on_the_results": {"notes": ["By their coarse meshes of k-points, the list's energies can be several meV off.", "Another structure of this formula, one from OQMD in space group C2/m too but with its atoms arranged differently, lies 19 meV per atom below the crystal.", "This is the lowest state found from 22 collinear starts. The list's distances and energies, per Cr, are from rougher runs with fewer k-points, on the structure relaxed from parallel spins. With the two compared states relaxed and with the full k-points, the best other state lies 11.6 meV per Cr higher. The list leaves out further states, from +28 up.", "It isn't a half-metal: the minority spin has a gap of 0.94 eV, but the Fermi level lies 0.27 eV below it."]}}